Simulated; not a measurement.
{"formula": "ZrTi2NiPd3As4", "space_group": "Pm", "property": "orbital make-up of the electronic states", "method": {"name": "r²SCAN, with Löwdin's projections of the states", "program": "our DFT code", "known_error": "In our tests on 61 crystals, our DFT code and VASP agreed within 0.05 eV on a centre and 1 point on a share nine times in ten, but another choice of orbitals often changes a share by 10 to 60% of itself, and typically moves a centre by 0.1 eV, or by 0.3 for an early metal's d and 0.7 for a metal's p."}, "notes": ["Our DFT code projects the states on free atoms' orbitals, made orthogonal by Löwdin's method, and our own script averages over energy, so counts and shares are approximate.", "A shell's centre is the mean energy of the middle 80% of its filled states, over all its element's atoms, and its marks are the means around their 10% and 90% points. Its count includes its share of the bonds, so a formally empty shell has one too.", "Energies are from the Fermi level, and states are counted down to −12 eV, or −17 for Zr 4d, Ti 3d, As 4s and As 4p. A shell may have gaps between its marks, so its centre is a mean and needn't be a level. Weight in a distant band can pull a mark far out, and the centre too.", "Densities of states are of both spins, and are converged to about 5%, except beside narrow peaks and in dips. Those at the Fermi level are averaged over about 0.1 eV, so beside a steep edge they take in its tail.", "The rest of the states lies in shells that aren't named, such as most elements' outer s, or in no orbital, as between the atoms. Most metals' empty p shells aren't projected on, so their neighbours' counts and shares take in part of that weight."], "values": {"filled_shells": {"Zr 4d": {"electrons_per_atom": 3.0, "centre_eV": -3.03, "lower_mark_eV": -7.6, "upper_mark_eV": -0.7}, "Ti 3d": {"electrons_per_atom": 2.9, "centre_eV": -2.24, "lower_mark_eV": -6.1, "upper_mark_eV": -0.5}, "Ni 3d": {"electrons_per_atom": 8.9, "centre_eV": -2.16, "lower_mark_eV": -3.9, "upper_mark_eV": -0.9}, "Pd 4d": {"electrons_per_atom": 9.2, "centre_eV": -3.74, "lower_mark_eV": -5.6, "upper_mark_eV": -1.7}, "As 4s": {"electrons_per_atom": 1.6, "centre_eV": -12.11, "lower_mark_eV": -12.9, "upper_mark_eV": -7.6}, "As 4p": {"electrons_per_atom": 3.8, "centre_eV": -4.21, "lower_mark_eV": -6.4, "upper_mark_eV": -1.2}}, "states_at_the_fermi_level_per_eV_per_atom": 0.14, "mean_states_per_eV_per_atom_in_ranges_from_the_fermi_level": {"−1.5 to 0 eV": 0.61, "−0.3 to 0 eV": 0.14, "0 to 0.3 eV": 0.41, "0 to 1.5 eV": 0.71}, "shares_at_the_fermi_level_percent": {"Ti 3d": 42, "As 4p": 18, "Pd 4d": 15, "Zr 4d": 13, "Ni 3d": 9, "As 4s": 1, "the rest": 4}, "states_at_the_fermi_level_per_eV_per_atom_of_its_element": {"Zr 4d": 0.19, "Ti 3d": 0.31, "Ni 3d": 0.13, "Pd 4d": 0.073, "As 4s": 0.003, "As 4p": 0.068}}, "structure": {"cell": {"a": 6.366, "b": 3.804, "c": 7.568, "beta": 91.69}, "sites": [["Zr", "1a", 0, 0, 0], ["Ti", "1b", 0.0789, 0.5, 0.3761], ["Ti", "1b", 0.5701, 0.5, 0.4935], ["Ni", "1a", 0.391, 0, 0.2487], ["Pd", "1a", 0.8992, 0, 0.6264], ["Pd", "1b", 0.1844, 0.5, 0.7527], ["Pd", "1b", 0.6794, 0.5, 0.1177], ["As", "1a", 0.3045, 0, 0.5503], ["As", "1a", 0.7824, 0, 0.3153], ["As", "1b", 0.2885, 0.5, 0.0833], ["As", "1b", 0.7465, 0.5, 0.7976]], "relaxed_in": "r²SCAN", "starting_structure": "a calculated one from the Open Quantum Materials Database"}, "ground_state": {"method": "r²SCAN", "program": "our DFT code", "energy_above_hull_meV_per_atom": 13, "magnetic_order": "none"}, "notes_on_the_results": {"notes": ["Within 1.5 eV of the Fermi level the density of states, per eV and atom and averaged over about 0.1 eV, is highest (1.00) at +1.45 eV. Within 1.5 eV of the Fermi level it is lowest (0.12) at −0.05 eV."]}, "run_times": {"this_property": ["Our DFT code, r²SCAN single point with density of states (11 atoms, 270 k-points, 1,683-point k-mesh for the density of states): 88 s on 16 vCPUs (AMD EPYC)."]}}